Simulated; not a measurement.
{"reaction": "[In(H₂O)₆]³⁺ + C₃H₅NO₂S²⁻ ⇌ [In(C₃H₅NO₂S)(H₂O)₄]⁺ + 2 H₂O", "what": "Binding of C₃H₅NO₂S²⁻, to give In(III) with 1 × L-cysteinate, at a net charge of +1", "ligand": {"name": "L-cysteinate", "as_a_neutral_molecule": "C₃H₇NO₂S", "SMILES_without_its_movable_protons,_and_with_its_donors_numbered": "[NH2:1][C@@H](C[S-:4])C([O-:2])=[O:3]"}, "about": "An equilibrium in water at 25 °C and infinite dilution, of the sort that decides what wet etches, cleans and polishes dissolve and keep in solution. A complex here has one central atom, and is given in its lowest form found, with whatever number of bound waters that has. Ions and ligands are crossed to fill series, so many of these species would really precipitate, polymerise or react further, or form too slowly to be seen, and none of that is considered.", "series": ["Binding of C₃H₅NO₂S²⁻, to give M(III) with 1 × L-cysteinate, at a net charge of +1", "Binding of L, with a charge of −2, to give In(III) with 1 × L, at a net charge of +1", "Binding of C₃H₅NO₂S²⁻, to give In(III) with n × L-cysteinate, at a net charge of +3 − 2n"], "method": {"solvent": "There are two models of the water, both inside a continuum. The fuller one gives each solute 12 explicit outer waters, beyond any that are bound to its centre. The other has no outer waters. The continuum has no hydrogen bonds, and hydrates small or highly charged ions too weakly, so without outer waters a reaction that neutralises charge is often too favourable by many powers of ten.", "structures": "The learned potential OrbMol-v2, with a cheap continuum and corrections from DFT, searched the number of bound waters, the donors, the protons' places, the shape and the conformation. The lowest forms were then relaxed in B3LYP-D4 by PySCF, in C-PCM water with SMD's radii, with def2-SVP on H to F, def2-TZVP on heavier atoms (less the main groups' f functions), and diffuse functions on N, chalcogens and halogens. They were ranked by their free energy in ωB97M-V, the main method, less 8 kJ/mol for each bound water, which is our estimate of its gain from outer waters. The lowest was given outer waters, as were any close second and any likely form with one or two more bound waters, which may last only among outer ones. The lowest of those was then taken, by that method and the potential's vibrations, or by DFT's own where those were in doubt. It's used in every method. The model with no outer waters uses the form from which that cluster was begun, which needn't be its own lowest. Except under its clusters, a species is described below as it is with no outer waters.", "outer_waters": "The learned potential searched about 250 arrangements of the outer waters on that form, and B3LYP-D4 relaxed the whole of the likeliest cluster in which the solute keeps its protons and ligands. Its vibrations are from one-sided differences of DFT's forces, less the potential's estimate of their anharmonic error. A solute X has the chemical potential of X(H₂O)₁₂, less that of (H₂O)₁₂ at a twelfth of the liquid's concentration. One minimum so stands for the liquid's many arrangements. Bound waters may come off as it relaxes, which leaves more than 12 outer ones, and those further ones are subtracted at water's own chemical potential. The solute's conformation isn't searched again among the waters, so it may keep an inner hydrogen bond that they would really open. A free ligand, or an ion with only water's ligands, usually has the mean of two or three independent searches. Any CCSD(T) value with outer waters is ωB97M-V's, plus what CCSD(T) changes in the reaction without them, in which each proton is for this counted as H₃O⁺ less H₂O. There is none if a species has another form among the waters.", "free_energies": "All methods share the terms for nuclear motion: a rigid rotor with B3LYP-D4's unscaled harmonic vibrations, from differences of its forces, with Grimme's free-rotor entropy for modes under about 100 cm⁻¹. Small imaginary wavenumbers, which waters' nearly free turns often give, count as real. The terms include the spin's multiplicity and the symmetry number, which for a complex and its clusters is that of its donors on the nearest ideal polyhedron, halved if it's chiral and its ligand isn't. A linear complex has the whole molecule's, if that is larger. Other forms, conformers and orbital degeneracy aren't counted. Solutes are at 1 mol/L, and water is the pure liquid.", "energies": "Final energies are single points by PySCF, in the def2-TZVPD basis with density fitting, in SMD's continuum of water at 25 °C, with SMD18's radii for Br and I and at least 2 Å for each metal. Elements past Kr have def2's scalar-relativistic core potentials, and there is no other relativity, no spin–orbit coupling and no counterpoise correction. The second continuum is C-PCM, with 1.2 times the van der Waals radii (1.32 Å for H, and at least 2.4 Å for metals) and no surface tensions. The values in a vacuum are on the same structures. There most ions with two or more negative charges don't bind their last electrons, which only the basis holds in. CCSD(T) is a composite estimate of its basis limit in a vacuum, with ωB97M-V's solvation energy added: Hartree–Fock in quadruple zeta, MP2's correlation extrapolated from triple and quadruple zeta (both by PySCF), and Psi4's DLPNO-CCSD(T) less its local MP2 in triple zeta, with its normal cut-offs, but for a tight one on pairs and looser ones on triples. The bases are jun-cc-pV(n+d)Z for H, B to F and Al to Cl, cc-pwCVnZ for the d block, and aug-cc-pwCVnZ less its highest diffuse shell for the heavier p block, with core potentials from Cu on. The d block's outer cores and the heavier p block's d shells are correlated, and other cores are frozen. On 14 small reactions of ours, the local approximation was 0.014 eV (0.6% of their mean size) from canonical CCSD(T) on average, and at most 0.04 eV (3%), and bound every complex a little too weakly.", "water": "With outer waters, a water molecule's chemical potential is the step from (H₂O)₁₂ to (H₂O)₁₃, by the means of about 16 searches of each. Without them, it's that of one molecule in the continuum, at 55.34 mol/L.", "properties": "Charges, spins and Wiberg's bond orders are of ωB97M-V's orbitals in SMD, in intrinsic atomic orbitals that are built on the free atoms' Hartree–Fock orbitals. The frontier levels are that calculation's too, where the lowest empty one is often a diffuse state, and the dipole is about the centre of mass.", "tests": "Of 464 species that were searched again with twice the starts, 13 came out over 14 kJ/mol lower with outer waters, which is 2.5 powers of ten in a constant, and 13 as much higher. The largest fall was 25 kJ/mol. Of 925 searches of outer waters on ions that had several, 1 ended over 25 kJ/mol above their middle one, or the lower of two. Such a stray is left out, but wouldn't be noticed in a complex with a ligand, which nearly always has only one. In 189 reactions with no outer waters, ωB97M-V/def2-QZVPPD was 2.9 kJ/mol from the main method on average (4.2% of their free energies' mean size). In 189 reactions with no outer waters, ωB97M-V by Psi4 was 0.9 kJ/mol from the main method on average (1.3% of their free energies' mean size).", "runs": "The runs below include those on rival forms, whose warnings needn't apply to the forms that are used."}, "results": [{"model": "with 12 outer waters", "equation": "[In(H₂O)₆]³⁺ + C₃H₅NO₂S²⁻ ⇌ [In(C₃H₅NO₂S)(H₂O)₄]⁺ + 2 H₂O", "known_error": "Against 553 binding constants that were measured, or follow from measured constants, ωB97M-V's values with 12 outer waters were 2.5 powers of ten off on average (50% of their mean size), with a mean error of +1.8. The other methods' average misses were: PBE0-D3(BJ) 3.3, r²SCAN-D4 2.9, CCSD(T) 2.5 (on 131). Between like-charged cases that differ only in the ion or the ligand, the 2741 changes were off by 67% of their measured mean size, and 92% of the 1754 of a power of ten or more had the right sign. Within one oxidation state, the 2708 changes were off by 67% of their measured mean size, and 92% of the 1736 of a power of ten or more had the right sign. The check of ωB97M-V, whose marks were 2 powers of ten, 50% and 85%, was missed. For the 172 with a ligand that we class, like this one, as binding by two donors, the mean error was +2.3, with a standard deviation of 1.8. For the 22 with this case's charges, the mean error was +1.6, with a standard deviation of 1.7. For the 17 with this ion, the mean error was +0.4, with a standard deviation of 2.4. For the 2 with this ligand, the mean error was +4.0.", "scatter": "Independent searches of one solute's outer waters scatter by about 6 kJ/mol, which here is a standard deviation of about 1.4 in the value.", "log₁₀ K of binding": {"ωB97M-V": 19.1, "PBE0-D3(BJ)": 20.4, "r²SCAN-D4": 18.9, "CCSD(T)": 20.6}, "agreement": "The 4 methods agree in sign, and span 1.7, or 9% of ωB97M-V's value. They share the structures and the model of the water, whose errors aren't in that spread."}, {"model": "with no outer waters", "equation": "[In(H₂O)₆]³⁺ + C₃H₅NO₂S²⁻ ⇌ [In(C₃H₅NO₂S)(H₂O)₄]⁺ + 2 H₂O", "known_error": "Against 553 binding constants that were measured, or follow from measured constants, ωB97M-V's values with no outer waters were 9.3 powers of ten off on average (185% of their mean size), with a mean error of +9.3. The other methods' average misses were: PBE0-D3(BJ) 10.0, r²SCAN-D4 10.1, LC-ωPBE-D3(BJ) 10.4, CCSD(T) 9.1 (on 188). Between like-charged cases that differ only in the ion or the ligand, the 2741 changes were off by 121% of their measured mean size, and 93% of the 1754 of a power of ten or more had the right sign. Within one oxidation state, the 2708 changes were off by 120% of their measured mean size, and 93% of the 1736 of a power of ten or more had the right sign. The check of ωB97M-V, whose marks were 2 powers of ten, 50% and 85%, was missed. For the 172 with a ligand that we class, like this one, as binding by two donors, the mean error was +9.8, with a standard deviation of 4.6. For the 22 with this case's charges, the mean error was +14.4, with a standard deviation of 6.3. For the 17 with this ion, the mean error was +11.2, with a standard deviation of 5.1. For the 2 with this ligand, the mean error was +17.9.", "log₁₀ K of binding": {"ωB97M-V": 37.9, "PBE0-D3(BJ)": 40.7, "r²SCAN-D4": 39.3, "LC-ωPBE-D3(BJ)": 40.3, "CCSD(T)": 39.4}, "agreement": "The 5 methods agree in sign, and span 2.8, or 7% of ωB97M-V's value. They share the structures and the model of the water, whose errors aren't in that spread.", "in_another_continuum": {"ωB97M-V in C-PCM": 47.9}}], "free_energy's_parts_kJ_per_mol": {"ωB97M-V energy in a vacuum": -2411.5, "ωB97M-V SMD solvation": 2198.3, "B3LYP-D4 nuclear motion, with spin and symmetry": -2.9, "total with no outer waters": -216.1, "ωB97M-V change to the model with outer waters": 107.1, "total with 12 outer waters": -109.1}, "species": [{"species": "[In(H₂O)₆]³⁺", "spin": "singlet", "coordination_number": 6, "shape": "octahedral", "bonds_to_the_centre": [{"donor": "H₂O", "B3LYP-D4_lengths_Å": [2.191, 2.192, 2.193, 2.193, 2.197, 2.199], "ωB97M-V_bond_orders": [0.33, 0.33, 0.33, 0.33, 0.33, 0.33]}], "ωB97M-V_charges_e": {"In": 1.79, "H₂O, on average": 0.2}, "most_positive_proton": {"on": "O", "ωB97M-V_charge_e": 0.451, "B3LYP-D4_bond_length_Å": 0.974}, "ωB97M-V_levels_eV": {"highest filled": -13.05, "lowest empty": -0.287}, "ωB97M-V_dipole_D": 6.04, "ωB97M-V_SMD_solvation_energy_kJ_per_mol": -1974.4, "CCSD_T1_diagnostic": 0.0109, "B3LYP-D4_zero_point_energy_kJ_per_mol": 389.9, "symmetry_number": 24, "searched": {"relaxations by the learned potential": 264, "constitutions ranked by DFT": 9, "forms that DFT began to relax": 6}, "other_forms": [{"form": "[In(H₂O)₇]³⁺", "spin": "singlet", "shape": "capped trigonal prismatic", "donors": {"H₂O": 7}, "free_energy_above_it_with_no_outer_waters_kJ_per_mol": {"ωB97M-V": 15.3, "PBE0-D3(BJ)": 21.7, "r²SCAN-D4": 11.4, "LC-ωPBE-D3(BJ)": 23.9}}, {"form": "[In(H₂O)₈]³⁺", "spin": "singlet", "shape": "square antiprismatic", "donors": {"H₂O": 8}, "free_energy_above_it_with_no_outer_waters_kJ_per_mol": {"ωB97M-V": 23.5, "PBE0-D3(BJ)": 35.5, "r²SCAN-D4": 18.6, "LC-ωPBE-D3(BJ)": 40.1}}], "forms_compared_with_outer_waters": {"about": "Each is from its own search, and as DFT left it. Their free energies are by ωB97M-V and the learned potential's vibrations, and are unsure by about 10 kJ/mol. ", "forms": [{"form": "[In(H₂O)₆]³⁺", "spin": "singlet", "shape": "octahedral", "donors": {"H₂O": 6}, "free_energy_kJ_per_mol": 0}, {"form": "[In(H₂O)₈]³⁺", "spin": "singlet", "shape": "dodecahedral", "donors": {"H₂O": 8}}]}, "its_clusters_with_outer_waters": [{"hydrogen_bonds_given_to_the_outer_waters": 12, "hydrogen_bonds_taken_from_them": 3, "ωB97M-V_charge_on_them_e": 0.91, "B3LYP-D4_bonds_to_the_centre_Å": {"H₂O": [2.196, 2.199, 2.2, 2.203, 2.204, 2.215]}, "ωB97M-V_chemical_potential_less_that_with_no_outer_waters_kJ_per_mol": -68.6}, {"hydrogen_bonds_given_to_the_outer_waters": 12, "hydrogen_bonds_taken_from_them": 2, "ωB97M-V_charge_on_them_e": 0.98, "B3LYP-D4_bonds_to_the_centre_Å": {"H₂O": [2.168, 2.185, 2.198, 2.198, 2.219, 2.233]}, "ωB97M-V_chemical_potential_less_that_with_no_outer_waters_kJ_per_mol": -74.7}]}, {"species": "C₃H₅NO₂S²⁻", "spin": "singlet", "most_positive_proton": {"on": "N", "ωB97M-V_charge_e": 0.281, "B3LYP-D4_bond_length_Å": 1.023}, "ωB97M-V_most_negative_donor's_charge_e": -0.82, "ωB97M-V_levels_eV": {"highest filled": -6.963, "lowest empty": 1.142}, "ωB97M-V_dipole_D": 2.19, "ωB97M-V_SMD_solvation_energy_kJ_per_mol": -797.3, "CCSD_T1_diagnostic": 0.015, "B3LYP-D4_zero_point_energy_kJ_per_mol": 223.6, "symmetry_number": 1, "searched": {"relaxations by the learned potential": 176, "constitutions ranked by DFT": 1, "forms that DFT began to relax": 3}, "its_clusters_with_outer_waters": [{"hydrogen_bonds_given_to_the_outer_waters": 0, "hydrogen_bonds_taken_from_them": 9, "ωB97M-V_charge_on_them_e": -0.79, "ωB97M-V_chemical_potential_less_that_with_no_outer_waters_kJ_per_mol": -64.3}, {"hydrogen_bonds_given_to_the_outer_waters": 0, "hydrogen_bonds_taken_from_them": 9, "ωB97M-V_charge_on_them_e": -0.76, "ωB97M-V_chemical_potential_less_that_with_no_outer_waters_kJ_per_mol": -60.7}, {"hydrogen_bonds_given_to_the_outer_waters": 0, "hydrogen_bonds_taken_from_them": 8, "ωB97M-V_charge_on_them_e": -0.76, "ωB97M-V_chemical_potential_less_that_with_no_outer_waters_kJ_per_mol": -59.5}]}, {"species": "[In(C₃H₅NO₂S)(H₂O)₄]⁺", "spin": "singlet", "coordination_number": 6, "shape": "distorted octahedral", "opposite_each_other": ["H₂O and H₂O", "H₂O and amine N of C₃H₅NO₂S", "H₂O and thiol S of C₃H₅NO₂S"], "bonds_to_the_centre": [{"donor": "amine N of C₃H₅NO₂S", "B3LYP-D4_lengths_Å": [2.283], "ωB97M-V_bond_orders": [0.35]}, {"donor": "thiol S of C₃H₅NO₂S", "B3LYP-D4_lengths_Å": [2.453], "ωB97M-V_bond_orders": [0.82]}, {"donor": "H₂O", "B3LYP-D4_lengths_Å": [2.264, 2.267, 2.269, 2.303], "ωB97M-V_bond_orders": [0.29, 0.28, 0.27, 0.27]}], "ωB97M-V_charges_e": {"In": 1.41, "C₃H₅NO₂S": -1.0, "H₂O, on average": 0.15}, "most_positive_proton": {"on": "O", "ωB97M-V_charge_e": 0.441, "B3LYP-D4_bond_length_Å": 0.973}, "ωB97M-V_levels_eV": {"highest filled": -8.85, "lowest empty": 0.09}, "ωB97M-V_dipole_D": 27.61, "ωB97M-V_SMD_solvation_energy_kJ_per_mol": -511.9, "CCSD_T1_diagnostic": 0.0141, "B3LYP-D4_zero_point_energy_kJ_per_mol": 494.3, "symmetry_number": 1, "searched": {"relaxations by the learned potential": 220, "constitutions ranked by DFT": 32, "forms that DFT began to relax": 9}, "other_forms": [{"form": "[In(C₃H₅NO₂S)(H₂O)₃]⁺", "spin": "singlet", "shape": "octahedral", "donors": {"amine N of C₃H₅NO₂S": 1, "thiol S of C₃H₅NO₂S": 1, "carboxyl O of C₃H₅NO₂S": 1, "H₂O": 3}, "free_energy_above_it_with_no_outer_waters_kJ_per_mol": {"ωB97M-V": -13.2, "PBE0-D3(BJ)": -10.1, "r²SCAN-D4": -8.6, "LC-ωPBE-D3(BJ)": -14.7}}, {"form": "[In(C₃H₅NO₂S)(H₂O)₅]⁺", "spin": "singlet", "shape": "pentagonal bipyramidal", "donors": {"amine N of C₃H₅NO₂S": 1, "thiol S of C₃H₅NO₂S": 1, "H₂O": 5}, "free_energy_above_it_with_no_outer_waters_kJ_per_mol": {"ωB97M-V": 24.9, "PBE0-D3(BJ)": 29.3, "r²SCAN-D4": 22.9, "LC-ωPBE-D3(BJ)": 32.2}}], "B3LYP-D4_harmonic_wavenumbers_cm⁻¹": "78i 52 57 61 73 88 101 111 113 115 124 142 155 193 233 262 268 287 318 322 325 350 396 437 456 477 482 484 557 588 604 635 636 648 658 670 811 862 905 974 1051 1075 1082 1166 1198 1268 1320 1345 1412 1435 1555 1572 1578 1587 1587 1615 3015 3058 3074 3146 3472 3543 3726 3728 3730 3781 3800 3804 3804", "B3LYP-D4_atoms_Å": "In 0.000 0.000 0.000; N -0.354 -1.252 -1.876; C -1.591 -0.798 -2.550; C -2.705 -0.565 -1.521; S -2.324 0.737 -0.269; C -1.341 0.442 -3.442; O -2.322 0.860 -4.093; O -0.170 0.930 -3.486; H -0.443 -2.238 -1.613; H 0.444 -1.185 -2.513; H -1.941 -1.593 -3.230; H -2.928 -1.511 -1.006; H -3.612 -0.241 -2.046; O 0.706 1.257 1.745; O 2.091 -0.860 0.193; O -0.337 -1.795 1.403; O 1.162 1.449 -1.301; H 1.033 2.378 -1.049; H 2.699 -0.517 -0.485; H 1.526 0.933 2.157; H 0.316 -1.877 2.120; H 0.725 1.334 -2.202; H 0.064 1.346 2.471; H -1.206 -1.797 1.840; H 2.141 -1.829 0.128", "forms_compared_with_outer_waters": {"about": "Each is from its own search, and as DFT left it. Their free energies are by ωB97M-V and the learned potential's vibrations, and are unsure by about 10 kJ/mol. ", "forms": [{"form": "[In(C₃H₅NO₂S)(H₂O)₄]⁺", "spin": "singlet", "shape": "octahedral", "donors": {"amine N of C₃H₅NO₂S": 1, "thiol S of C₃H₅NO₂S": 1, "H₂O": 4}, "free_energy_kJ_per_mol": 0}, {"form": "[In(C₃H₅NO₂S)(H₂O)₅]⁺", "spin": "singlet", "shape": "capped trigonal prismatic", "donors": {"amine N of C₃H₅NO₂S": 1, "thiol S of C₃H₅NO₂S": 1, "H₂O": 5}, "free_energy_kJ_per_mol": 19}, {"form": "[In(C₃H₅NO₂S)(H₂O)₃]⁺", "spin": "singlet", "shape": "octahedral", "donors": {"amine N of C₃H₅NO₂S": 1, "thiol S of C₃H₅NO₂S": 1, "carboxyl O of C₃H₅NO₂S": 1, "H₂O": 3}, "free_energy_kJ_per_mol": 20}]}, "its_clusters_with_outer_waters": [{"hydrogen_bonds_given_to_the_outer_waters": 7, "hydrogen_bonds_taken_from_them": 4, "ωB97M-V_charge_on_them_e": 0.35, "B3LYP-D4_bonds_to_the_centre_Å": {"amine N of C₃H₅NO₂S": [2.297], "thiol S of C₃H₅NO₂S": [2.496], "H₂O": [2.208, 2.216, 2.239, 2.282]}, "ωB97M-V_chemical_potential_less_that_with_no_outer_waters_kJ_per_mol": -44.1}], "the_first_cluster's_B3LYP-D4_atoms_Å": "In 0.000 0.000 0.000; N -0.543 -1.240 -1.855; C -1.769 -0.732 -2.502; C -2.828 -0.389 -1.443; S -2.303 0.927 -0.263; C -1.475 0.450 -3.451; O -2.466 0.944 -4.037; O -0.278 0.834 -3.608; H -0.692 -2.206 -1.554; H 0.234 -1.260 -2.519; H -2.197 -1.523 -3.141; H -3.083 -1.301 -0.883; H -3.735 -0.034 -1.947; O 0.641 1.318 1.651; O 1.945 -1.106 0.102; O -0.632 -1.742 1.332; O 1.129 1.314 -1.383; H 1.524 2.213 -1.236; H 2.768 -0.555 -0.028; H 1.624 1.379 1.813; H 0.120 -2.053 1.897; H 0.677 1.304 -2.261; H 0.198 1.140 2.524; H -1.368 -1.472 1.931; H 2.046 -1.576 0.970; O -2.029 3.126 -5.617; H -2.142 2.327 -5.042; H -1.070 3.251 -5.673; O 3.388 4.252 1.186; H 3.372 3.347 1.579; H 2.750 4.765 1.705; O 1.731 -2.292 2.513; H 2.046 -3.169 2.778; H 1.798 -1.704 3.314; O 4.045 1.638 -2.583; H 3.528 2.406 -2.261; H 3.414 1.105 -3.119; O 3.277 1.619 1.954; H 3.701 1.144 1.195; H 3.682 1.262 2.759; O -0.637 0.743 3.946; H -0.933 1.497 4.479; H -1.455 0.309 3.602; O 2.576 -2.392 -2.437; H 2.338 -2.072 -1.547; H 2.504 -1.595 -3.006; O 2.313 -0.069 -4.027; H 1.362 0.181 -3.977; H 2.502 -0.186 -4.971; O -2.682 -0.492 2.617; H -3.543 -0.830 2.908; H -2.843 0.010 1.783; O 1.735 -0.543 4.553; H 1.712 -0.939 5.438; H 0.857 -0.111 4.439; O 4.174 0.319 -0.249; H 4.178 0.794 -1.129; H 4.982 -0.215 -0.222; O 2.466 3.616 -1.281; H 2.789 3.919 -0.391; H 2.054 4.388 -1.697"}], "run_times": ["a search by a learned potential (OrbMol-v2, with a cheap continuum), with single points by B3LYP-D4 in C-PCM water in PySCF, 3 runs (3 to 25 atoms): 18 to 179 s each on 8 vCPUs (AMD EPYC).", "relaxation of the likeliest forms by B3LYP-D4 in C-PCM water, in PySCF, 2 runs (19 to 25 atoms): 99 to 591 s each on 8 vCPUs (AMD EPYC, Intel Xeon).", "a search by a learned potential (OrbMol-v2, with a cheap continuum), with single points and forces by B3LYP-D4 in C-PCM water in PySCF (25 atoms): 411 s on 8 vCPUs (AMD EPYC).", "relaxation of the likeliest forms by B3LYP-D4 in C-PCM water, in PySCF, 2 runs (3 to 12 atoms): 17 to 142 s each on 4 vCPUs (AMD EPYC).", "vibrations by B3LYP-D4 in C-PCM water, in PySCF, 2 runs (3 to 12 atoms): 5 to 234 s each on 4 vCPUs (AMD EPYC).", "def2-TZVPD single points in PySCF, in four functionals in SMD water, and in ωB97M-V also in C-PCM and a vacuum, 10 runs (3 to 25 atoms): 11 to 1,218 s each on 4 vCPUs (AMD EPYC, Intel Xeon).", "vibrations by B3LYP-D4 in C-PCM water, in PySCF, 6 runs (19 to 28 atoms): 238 to 1,571 s each on 16 vCPUs (AMD EPYC, Intel Xeon).", "a search of outer waters by a learned potential (OrbMol-v2, with a cheap continuum), 10 runs (48 to 64 atoms): 552 to 1,782 s each on 32 vCPUs (AMD EPYC, Intel Xeon).", "relaxation with outer waters by B3LYP-D4 in C-PCM water, in PySCF, 8 runs (48 to 61 atoms): 673 to 1,228 s each on 16 vCPUs (AMD EPYC, Intel Xeon).", "def2-TZVPD single points in PySCF, in three functionals in SMD water, 5 runs (48 to 55 atoms): 731 to 1,727 s each on 16 vCPUs (AMD EPYC, Intel Xeon).", "def2-TZVPD single points in PySCF, in three functionals in SMD water, 5 runs (58 to 64 atoms): 846 to 1,337 s each on 32 vCPUs (AMD EPYC, Intel Xeon).", "vibrations with outer waters by B3LYP-D4 in C-PCM water, in PySCF, 13 runs (48 to 61 atoms): 1,053 to 2,518 s each on 32 vCPUs (AMD EPYC, Intel Xeon).", "a search by a learned potential (OrbMol-v2, with a cheap continuum), with single points and forces by B3LYP-D4 in C-PCM water in PySCF (31 atoms): 874 s on 16 vCPUs (AMD EPYC).", "relaxation of the likeliest forms by B3LYP-D4 in C-PCM water, in PySCF (28 atoms): 1,146 s on 16 vCPUs (Intel Xeon).", "def2-TZVPD single points in PySCF, in four functionals in SMD water, and in ωB97M-V also in C-PCM and a vacuum, 2 runs (28 atoms): 563 to 733 s each on 8 vCPUs (AMD EPYC, Intel Xeon).", "a search for forms with more bound waters by a learned potential (OrbMol-v2, with a cheap continuum), with single points by B3LYP-D4 in C-PCM water in PySCF (28 atoms): 120 s on 8 vCPUs (AMD EPYC).", "relaxation with outer waters by B3LYP-D4 in C-PCM water, in PySCF, 2 runs (61 to 64 atoms): 1,147 to 1,357 s each on 32 vCPUs (AMD EPYC, Intel Xeon)."]}